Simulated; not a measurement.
{"formula": "C4H10N4Si", "space_group": "P2_1", "property": "spin–orbit splittings at the band edges", "method": {"name": "r²SCAN with spin–orbit coupling", "program": "dft", "known_error": "In our tests on 11 semiconductors with no atom heavier than tellurium, r²SCAN's split-off energies were typically 5% under the measured ones (in Carrier and Wei, arXiv:cond-mat/0403409), while its gaps are usually too narrow, and its spin splittings have had only one test against measurement (Sakano et al., arXiv:1205.3005)."}, "notes": ["The bands, and so the gap, were made self-consistent with spin–orbit coupling, with no atom moved.", "Coordinates of k are in the reciprocal axes of the conventional cell.", "The remaining notes are on the crystal's structure and ground state.", "In a crystal of molecules, the gap in r²SCAN+rVV10 was typically 35 to 45% narrower than by G₀W₀ in our tests."], "values": {"r²SCAN_gap_without_the_coupling_eV": 5.58, "r²SCAN_gap_with_the_coupling_eV": 5.57, "valence_top_at": "near k = (0.37, 0, 0.21)", "conduction_bottom_at": "near k = (0.33, 0, −0.33)", "valence_spin_splitting_meV": 1, "conduction_spin_splitting_meV": 0}, "structure": {"cell": {"a": 5.889, "b": 10.389, "c": 6.333, "beta": 104.61}, "sites": [["Si", "2a", 0.0648, -0.0021, 0.1986], ["C", "2a", 0.0807, 0.3439, 0.7688], ["C", "2a", 0.1077, 0.644, 0.7802], ["C", "2a", 0.2065, -0.0009, 0.9688], ["C", "2a", 0.4523, 0.915, 0.5547], ["N", "2a", 0.3146, 0.0064, 0.4387], ["N", "2a", 0.3709, 0.4687, 0.3024], ["N", "2a", 0.4023, 0.5969, 0.3329], ["N", "2a", 0.4117, 0.1207, 0.5135], ["H", "2a", -0.0016, 0.2306, 0.2225], ["H", "2a", 0.036, 0.7618, 0.2327], ["H", "2a", 0.141, 0.3414, 0.6193], ["H", "2a", 0.0736, -0.0058, 0.8138], ["H", "2a", 0.1683, 0.6419, 0.6308], ["H", "2a", 0.2331, 0.3321, 0.9075], ["H", "2a", 0.2595, 0.6499, 0.9207], ["H", "2a", 0.323, 0.9162, 0.9796], ["H", "2a", 0.3105, 0.0862, -0.0298], ["H", "2a", 0.4236, 0.813, 0.5319]], "relaxed_in": "r²SCAN+rVV10", "starting_structure": "a measured one from the Crystallography Open Database"}, "ground_state": {"method": "r²SCAN+rVV10", "program": "dft", "energy_above_hull_meV_per_atom": 299, "magnetic_order": "none"}, "notes_on_the_results": {"notes": ["Without the coupling, neither edge is a threefold level that lies clear of the other bands, so no split-off energy is given.", "Spins at the valence edge: the band's two branches lie within 1 meV of each other. The edge is a valley away from the k-points at which time reversal makes them meet, so it has no linear coefficient.", "Spins at the conduction edge: the band's two branches lie within 1 meV of each other. The edge is a valley away from the k-points at which time reversal makes them meet, so it has no linear coefficient.", "The remaining notes are on the crystal's structure and ground state.", "Its volume ends 6% smaller than in the measured structure from which it began. The calculation leaves out thermal and zero-point expansion."]}, "run_times": {"this_property": ["r²SCAN single point (38 atoms, 36 k-points): 17 s on 4 vCPUs (AMD EPYC).", "r²SCAN single point (38 atoms, 100 k-points): 14 s on 16 vCPUs (AMD EPYC).", "r²SCAN single point with band energies, 2 runs (38 atoms, 36 k-points): 12 s (bands at 88 k-points) and 12 s (bands at 21 k-points) on 16 vCPUs (AMD EPYC).", "r²SCAN+SOC single point with band energies (38 atoms, 36 k-points, with a search for the band edges over many further k-points): 70 s on 16 vCPUs (AMD EPYC).", "Together these used 30 vCPU-minutes."]}}